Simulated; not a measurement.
{"formula": "HfTiSn", "space_group": "P-62m", "property": "Mössbauer parameters", "of": {"nucleus": "119Sn"}, "method": {"name": "r²SCAN", "program": "dft", "known_error": "In our tests its isomer shifts missed 27 measured ones by 0.12 mm/s on average, and its splittings were typically a quarter off, and too large for tin(II)."}, "notes": ["The parameters are for atoms at rest. Velocities are for the γ ray of 23.87 keV. The splitting has the sign of eQVzz, for the excited level's tabulated quadrupole moment Q of −132 mb (Stone, IAEA, INDC(NDS)-0833, 2021). A site's number counts its element's sites in the structure's order.", "The isomer shift is against CaSnO₃ or SnO₂, from the density at the nucleus by a straight line that is fitted to the measured shifts of 27 sites. How well it ranks similar crystals hasn't been tested.", "Spin–orbit coupling is left out, which can move the gradients at and beside Hf and Sn. In our tests it moved some heavy elements' by next to nothing, and Bi's in Bi₂Se₃ by over half."], "values": {"sites": {"Sn1": {"isomer_shift_mm_per_s": 1.7, "quadrupole_splitting_mm_per_s": 0.46, "Vzz_1e21_V_per_m2": -5.52, "asymmetry": 0, "Vzz_axis": "along c"}, "Sn2": {"isomer_shift_mm_per_s": 1.62, "quadrupole_splitting_mm_per_s": -0.66, "Vzz_1e21_V_per_m2": 7.98, "asymmetry": 0, "Vzz_axis": "along c"}}, "mean_isomer_shift_mm_per_s": 1.65}, "structure": {"cell": {"a": 7.434, "c": 3.837}, "sites": [["Hf", "3f", 0.4023, 0, 0], ["Ti", "3g", 0.7445, 0, 0.5], ["Sn", "1a", 0, 0, 0], ["Sn", "2d", "1/3", "2/3", 0.5]], "relaxed_in": "r²SCAN", "starting_structure": "a calculated one from the Open Quantum Materials Database"}, "ground_state": {"method": "r²SCAN", "program": "dft", "energy_above_hull_meV_per_atom": 43, "magnetic_order": "none"}, "notes_on_the_results": {"notes": ["By Löwdin's projections, Sn1's valence shell holds 1.32 s and 3.35 p electrons, of which the p orbital along the axis of Vzz holds 1.09 electrons, and the two across it 1.13 each on average; Sn2's valence shell holds 1.29 s and 3.27 p electrons, of which the p orbital along the axis of Vzz holds 1.03 electrons, and the two across it 1.12 each on average. These counts move charge from anions to cations, so they compare only between sites with like neighbours, and to about 0.03 electron. In our tests an imbalance of under 0.2 electron followed the gradient poorly. In a few test crystals an s electron was worth about +3.6 mm/s of shift, and a p electron −0.4."]}, "run_times": {"this_property": ["r²SCAN single point with electric field gradients (9 atoms, 2,541 k-points): 52 s on 16 vCPUs (Intel Xeon).", "r²SCAN single point with electric field gradients (9 atoms, 1,377 k-points): 1.7 min on 4 vCPUs (Intel Xeon).", "r²SCAN single point (9 atoms, 637 k-points): 88 s on 4 vCPUs (Intel Xeon).", "Together these used 27 vCPU-minutes."]}}